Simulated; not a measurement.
{"material": "amorphous SiO₂/largely crystalline HfO₂ with an oxide layer of 50% Bi and 50% Ge", "family": "dipole layers between amorphous silica and largely crystalline hafnia", "design": {"dopant": "Ge", "codopant": "Bi", "share": 50}, "added_cations_1e14_per_cm2": {"Bi": 3.63, "Ge": 3.63}, "method": "Learned potentials made this structure. NEP89 quenched the two films, and PET-MAD relaxed them, and then, with every mass set to 25 u, melted the middle of the stack at 5000 K, held it at 3200 K for 4.5 ps, cooled it to 1400 K in 9 ps and then to 100 K, and relaxed it. r²SCAN at 500 eV (PAW, Γ point, dipole correction) then relaxed it for up to 12 steps, towards 0.12 eV/Å. Atoms tagged 0 stayed where the potentials put them, and those tagged 2 moved as one body. The undoped stacks' and crystalline oxides' values were calculated beforehand in the DFT code, with the same PAW files. A threshold shift is the vacuum step of a blank, which is the same stack with a layer of HfO₂, less this stack's.", "check_against_measurements": "This method missed its check: for six elements, differences between mean shifts were 0.32 V off, where 0.25 was allowed and predicting no change gives 0.44. That supports a large change's direction, and not its size. The other quantities are unchecked. No measured shift was compared for Bi. No measured shift was compared for Ge.", "limits": "There is no silicon channel, gate metal or fixed charge, and the layer was put at the interface by hand. The potentials have no explicit long-range electrostatics. PET-MAD's energies favour large dipoles more than r²SCAN's do, so it probably exaggerates differences between layers. The slab's free faces can set its gap. The melt's height is fixed by an assumed volume for each oxide, which the added thickness mostly repeats.", "note": "This is one small glass. Its step scatters from glass to glass by 0.6 to 1.2 V, depending on the layer, so only the mean of many is a prediction. A state's shares are as the DFT code divides it among the atoms, and another division would give other shares.", "zero_of_the_shifts": "The blank only adds HfO₂ to HfO₂, which should shift nothing, yet its vacuum step lies 0.26 ± 0.05 V from that of the stack with no layer, for an unknown cause. So the zero of these shifts is unsure by about that much, and those from the blank were mostly more negative than the measured ones.", "threshold_shift_of_all_cells_V": {"mean": -0.493, "standard_error": 0.067, "cells": 128, "mean_from_the_stack_with_no_layer": -0.228}, "r2SCAN": {"vacuum_step_hafnia_less_silica_eV": -0.677, "slab_gap_eV": 3.226, "highest_filled_state_shares": {"O": 0.93, "Si": 0.0, "Hf": 0.06, "Ge": 0.0, "Bi": 0.0}, "lowest_empty_state_shares": {"O": 0.43, "Si": 0.02, "Hf": 0.04, "Ge": 0.02, "Bi": 0.5}, "threshold_shift_V": -0.298, "largest_force_left_eV_per_angstrom": 0.116, "dopants": {"Bi": {"effective_coordination_number": 3.52, "oxygen_bond_angstrom": 2.196, "share_of_its_oxygens_on_Si": 0.43, "share_of_its_oxygens_on_Hf": 0.5}, "Ge": {"effective_coordination_number": 3.96, "oxygen_bond_angstrom": 1.75, "share_of_its_oxygens_on_Si": 0.38, "share_of_its_oxygens_on_Hf": 0.5}}, "Si_O_Si_bridges": 42, "oxygens_on_one_Si": 13, "O_O_bonds": 0}, "structure_from_the_learned_potentials": {"cell_angstrom": [10.5, 10.5, 29.0], "elements": "O O O O O O Si O Si Si Si O O O O O Si Si Si O O O O O O Si Si Si O O O Si O O O O Si O O O O Si O O O O Si Si O O Si Si O O Si O O O O O Si Si Si Si O O O Si O O O Si O O Hf O O Hf O Hf O O O Hf O Hf O O O O Hf O Hf Hf Hf Hf O O O O O O Hf O O O Hf O Hf O O O O Hf O O Hf Hf O O O Hf O O Hf O Hf O O O Hf Hf O O O Hf Hf O O O O Hf O O O O O O O O O Ge O Bi O Ge O Bi O Ge Ge O Bi O O Bi", "tags": "1011100110110100010100100110001000010111100100001000111100111110010101012111221222212211122121112112112221111211222212122112211221112212211122211111111111111111111111", "positions_angstrom": [[8.153, 2.604, 9.925], [5.072, 6.774, 6.463], [4.868, 6.957, 9.883], [9.602, 3.26, 12.301], [1.377, 7.775, 11.712], [7.881, 7.636, 6.125], [1.552, 8.604, 6.468], [6.451, 8.67, 10.914], [4.061, 5.562, 9.845], [4.148, 9.952, 6.3], [9.302, 6.691, 14.022], [2.899, 5.736, 10.985], [2.979, 3.093, 6.37], [3.455, 1.037, 12.825], [3.766, 5.393, 8.192], [9.77, 1.144, 8.557], [4.413, 2.364, 6.601], [7.234, 10.288, 11.381], [8.202, 1.289, 8.961], [4.942, 4.375, 10.557], [1.189, 4.68, 7.952], [5.832, 3.13, 6.293], [4.051, 9.056, 12.156], [2.469, 7.542, 7.332], [9.342, 5.638, 5.404], [0.636, 8.12, 10.307], [4.239, 0.109, 11.751], [9.357, 4.074, 5.851], [6.7, 7.83, 8.317], [0.802, 9.751, 7.331], [1.196, 6.909, 9.4], [0.252, 5.694, 8.813], [4.373, 0.968, 5.753], [9.897, 6.681, 7.812], [2.63, 5.498, 5.869], [7.436, 6.31, 10.284], [3.447, 0.871, 8.754], [1.095, 1.804, 13.758], [0.745, 9.695, 9.87], [7.05, 3.745, 11.991], [8.852, 6.293, 12.512], [7.42, 2.819, 6.573], [1.883, 1.278, 8.571], [5.677, 6.058, 12.481], [0.444, 3.66, 5.763], [4.423, 2.023, 8.19], [1.805, 4.212, 6.495], [0.62, 0.262, 8.571], [8.176, 7.567, 14.839], [3.784, 10.035, 7.893], [9.432, 7.019, 6.272], [6.34, 7.835, 6.739], [5.821, 0.458, 11.836], [9.829, 5.259, 10.089], [6.384, 7.453, 9.824], [1.139, 5.2, 12.839], [8.34, 2.939, 5.165], [7.462, 1.465, 7.506], [2.836, 7.017, 13.585], [3.7, 0.53, 10.295], [5.611, 4.483, 12.074], [8.922, 6.388, 10.893], [2.078, 6.357, 12.232], [3.541, 6.37, 6.918], [8.438, 3.956, 7.249], [7.668, 0.017, 9.801], [2.795, 9.296, 5.595], [8.268, 2.787, 11.555], [5.598, 9.187, 6.175], [9.542, 7.86, 10.542], [0.24, 7.899, 5.728], [2.375, 0.842, 13.991], [7.773, 3.065, 21.817], [9.85, 3.405, 17.839], [1.122, 4.438, 17.57], [9.36, 8.244, 20.115], [7.773, 10.066, 21.817], [3.935, 1.312, 22.314], [8.169, 1.193, 12.039], [1.269, 6.56, 23.409], [7.817, 1.314, 23.774], [10.301, 6.562, 22.015], [10.3, 3.062, 22.017], [7.849, 3.079, 19.559], [2.564, 4.811, 23.785], [1.27, 3.06, 23.41], [8.58, 0.567, 17.495], [4.076, 8.52, 20.195], [8.715, 1.396, 20.194], [7.816, 4.813, 23.772], [6.524, 3.06, 23.404], [5.956, 3.258, 19.59], [9.187, 4.812, 22.302], [4.006, 2.915, 19.412], [0.265, 3.724, 13.925], [8.578, 10.051, 19.357], [0.123, 1.311, 23.83], [9.49, 8.607, 17.205], [4.567, 4.481, 16.196], [5.377, 1.31, 23.835], [2.271, 3.161, 18.411], [2.142, 6.143, 18.033], [1.27, 10.06, 23.41], [0.123, 4.812, 23.831], [2.523, 6.564, 21.828], [6.964, 9.683, 15.998], [8.406, 4.159, 16.348], [8.735, 4.808, 20.123], [6.544, 0.982, 16.974], [10.299, 10.061, 22.018], [6.909, 4.537, 15.07], [3.507, 1.138, 20.168], [5.048, 10.061, 22.022], [6.524, 6.56, 23.403], [2.564, 1.314, 23.786], [5.376, 8.31, 23.835], [3.245, 6.676, 19.598], [9.187, 1.311, 22.302], [1.839, 8.026, 16.108], [2.522, 3.066, 21.827], [7.774, 6.565, 21.817], [8.491, 6.6, 19.259], [7.484, 5.686, 17.592], [2.564, 8.313, 23.784], [3.936, 8.311, 22.312], [7.19, 8.17, 18.925], [0.767, 7.774, 17.754], [5.377, 4.811, 23.835], [7.816, 8.312, 23.771], [0.098, 0.037, 19.221], [5.429, 8.988, 18.798], [1.9, 10.236, 19.818], [0.122, 8.31, 23.832], [5.048, 3.061, 22.022], [9.358, 2.71, 15.255], [6.524, 10.06, 23.404], [9.187, 8.311, 22.301], [4.758, 7.028, 18.253], [3.776, 4.859, 20.16], [4.781, 9.884, 17.08], [5.048, 6.56, 22.02], [3.935, 4.81, 22.313], [2.522, 10.067, 21.828], [1.705, 8.238, 19.449], [4.803, 3.748, 13.304], [3.011, 1.145, 15.435], [0.038, 7.76, 13.995], [1.27, 4.001, 15.707], [6.554, 0.174, 18.947], [5.871, 1.886, 15.277], [8.013, 9.378, 12.544], [5.433, 3.527, 14.949], [4.61, 1.883, 17.676], [5.736, 8.062, 12.979], [1.79, 9.806, 13.924], [3.565, 0.655, 16.998], [7.372, 2.832, 17.452], [5.705, 6.248, 16.449], [9.574, 5.328, 14.854], [8.538, 9.059, 15.795], [1.722, 8.117, 14.4], [2.241, 10.492, 17.852], [9.845, 10.446, 12.926], [9.552, 10.286, 14.99], [10.134, 6.141, 18.09], [10.34, 1.437, 16.768]]}, "structure_after_r2SCAN": {"cell_angstrom": [10.5, 10.5, 29.0], "elements": "O O O O O O Si O Si Si Si O O O O O Si Si Si O O O O O O Si Si Si O O O Si O O O O Si O O O O Si O O O O Si Si O O Si Si O O Si O O O O O Si Si Si Si O O O Si O O O Si O O Hf O O Hf O Hf O O O Hf O Hf O O O O Hf O Hf Hf Hf Hf O O O O O O Hf O O O Hf O Hf O O O O Hf O O Hf Hf O O O Hf O O Hf O Hf O O O Hf Hf O O O Hf Hf O O O O Hf O O O O O O O O O Ge O Bi O Ge O Bi O Ge Ge O Bi O O Bi", "tags": "1011100110110100010100100110001000010111100100001000111100111110010101012111221222212211122121112112112221111211222212122112211221112212211122211111111111111111111111", "positions_angstrom": [[8.094, 2.608, 9.89], [5.072, 6.774, 6.463], [4.817, 7.008, 9.853], [9.543, 3.308, 12.181], [1.406, 7.806, 11.691], [7.881, 7.636, 6.125], [1.552, 8.604, 6.468], [6.412, 8.696, 10.873], [4.038, 5.6, 9.839], [4.148, 9.952, 6.3], [9.223, 6.621, 13.901], [2.923, 5.769, 11.027], [2.979, 3.093, 6.37], [3.387, 1.01, 12.764], [3.766, 5.393, 8.192], [9.77, 1.144, 8.557], [4.413, 2.364, 6.601], [7.194, 10.284, 11.341], [8.202, 1.289, 8.961], [4.948, 4.407, 10.468], [1.189, 4.68, 7.952], [5.832, 3.13, 6.293], [4.078, 9.051, 12.186], [2.469, 7.542, 7.332], [9.342, 5.638, 5.404], [0.642, 8.109, 10.299], [4.228, 0.089, 11.736], [9.357, 4.074, 5.851], [6.7, 7.83, 8.317], [0.802, 9.751, 7.331], [1.202, 6.891, 9.401], [0.252, 5.694, 8.813], [4.373, 0.968, 5.753], [9.897, 6.681, 7.812], [2.63, 5.498, 5.869], [7.392, 6.311, 10.227], [3.447, 0.871, 8.754], [0.946, 1.703, 13.53], [0.725, 9.687, 9.858], [6.966, 3.678, 11.964], [8.773, 6.21, 12.411], [7.42, 2.819, 6.573], [1.883, 1.278, 8.571], [5.664, 6.047, 12.456], [0.444, 3.66, 5.763], [4.423, 2.023, 8.19], [1.805, 4.212, 6.495], [0.62, 0.262, 8.571], [8.059, 7.465, 14.676], [3.784, 10.035, 7.893], [9.432, 7.019, 6.272], [6.34, 7.835, 6.739], [5.798, 0.496, 11.776], [9.794, 5.236, 10.036], [6.342, 7.471, 9.815], [1.099, 5.195, 12.768], [8.34, 2.939, 5.165], [7.462, 1.465, 7.506], [2.713, 7.016, 13.681], [3.677, 0.487, 10.279], [5.565, 4.488, 11.999], [8.883, 6.365, 10.817], [2.058, 6.38, 12.257], [3.541, 6.37, 6.918], [8.438, 3.956, 7.249], [7.674, 0.001, 9.771], [2.795, 9.296, 5.595], [8.208, 2.764, 11.519], [5.598, 9.187, 6.175], [9.547, 7.834, 10.528], [0.24, 7.899, 5.728], [2.258, 0.811, 13.87], [7.798, 2.861, 21.466], [9.687, 3.213, 17.675], [0.948, 4.302, 17.462], [9.334, 7.944, 19.709], [7.797, 9.862, 21.467], [3.959, 1.107, 21.964], [8.179, 1.162, 11.986], [1.294, 6.356, 23.059], [7.841, 1.109, 23.424], [10.326, 6.358, 21.665], [10.325, 2.858, 21.667], [7.872, 2.827, 19.236], [2.588, 4.607, 23.435], [1.294, 2.856, 23.059], [8.447, 0.428, 17.151], [4.053, 8.33, 19.885], [8.802, 1.129, 19.822], [7.841, 4.608, 23.422], [6.548, 2.856, 23.053], [5.973, 3.026, 19.293], [9.211, 4.607, 21.951], [3.992, 2.773, 19.159], [0.214, 3.68, 13.795], [8.414, 9.784, 18.984], [0.148, 1.106, 23.48], [8.984, 8.406, 17.135], [4.433, 4.361, 15.97], [5.402, 1.106, 23.485], [2.179, 3.063, 18.251], [1.829, 6.057, 17.942], [1.294, 9.856, 23.06], [0.147, 4.608, 23.481], [2.548, 6.36, 21.478], [6.787, 9.635, 15.563], [8.31, 4.08, 16.146], [8.681, 4.573, 19.826], [6.417, 0.889, 16.643], [10.324, 9.856, 21.668], [6.799, 4.387, 14.866], [3.514, 0.951, 19.854], [5.072, 9.856, 21.672], [6.548, 6.355, 23.053], [2.589, 1.11, 23.436], [5.401, 8.105, 23.484], [3.161, 6.522, 19.289], [9.211, 1.107, 21.952], [1.35, 8.067, 16.165], [2.546, 2.861, 21.476], [7.799, 6.36, 21.466], [8.204, 6.359, 19.049], [7.228, 5.543, 17.368], [2.589, 8.109, 23.433], [3.961, 8.106, 21.962], [6.946, 8.006, 18.9], [0.352, 7.733, 17.877], [5.401, 4.606, 23.484], [7.84, 8.108, 23.421], [-0.018, -0.53, 18.665], [5.262, 8.86, 18.451], [1.778, 10.1, 19.553], [0.147, 8.105, 23.481], [5.072, 2.856, 21.672], [9.264, 2.628, 15.033], [6.548, 9.855, 23.054], [9.212, 8.106, 21.951], [4.551, 6.966, 17.815], [3.834, 4.733, 19.823], [4.624, 9.829, 16.711], [5.073, 6.356, 21.67], [3.959, 4.606, 21.963], [2.546, 9.862, 21.477], [1.683, 8.126, 19.354], [4.645, 3.736, 13.125], [2.784, 1.28, 15.307], [-0.06, 7.7, 13.832], [1.14, 3.886, 15.598], [6.45, 0.006, 18.576], [5.691, 1.746, 14.95], [7.936, 9.36, 12.519], [5.296, 3.404, 14.734], [4.556, 1.836, 17.395], [5.781, 8.075, 13.003], [1.737, 9.757, 13.92], [3.461, 0.643, 16.759], [7.266, 2.697, 17.117], [5.569, 6.115, 16.102], [9.498, 5.259, 14.718], [8.367, 8.989, 15.607], [1.545, 8.092, 14.468], [2.182, 10.506, 17.676], [9.843, 10.315, 12.798], [9.539, 10.115, 14.865], [9.844, 5.958, 17.843], [10.236, 1.302, 16.497]]}, "run_times": ["melt and quench of 2 cells with the learned potential PET-MAD, 64 runs (166 atoms): 2,166 to 7,622 s each on 4 vCPUs (AMD EPYC, Intel Xeon).", "r²SCAN relaxation, 128 runs (166 atoms): 136 to 1,329 s each on 16 vCPUs (AMD EPYC, Intel Xeon).", "HSE06 single point, 4 runs (166 atoms): 404 to 640 s each on 16 vCPUs (AMD EPYC, Intel Xeon)."]}